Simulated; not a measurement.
{"formula": "Mg2ZrNi9", "space_group": "R-3m", "property": "plasma frequency and Fermi velocity", "method": {"name": "r²SCAN", "program": "The DFT code and BoltzTraP2 26.3.1", "known_error": "In our tests on 28 metals, its plasma frequencies missed the measured ones by 13% in the median and were mostly too high, most of all in the magnets Fe and FeSn, at 1.7 and 2.6 times the measured."}, "notes": ["BoltzTraP2 interpolated the bands from 1030 irreducible k-points. The sums over the Fermi surface are at 300 K, without spin–orbit coupling. The plasma frequency is Drude's, unscreened. All electrons are taken to have one mean free path λ, which isn't calculated. Correlations that make electrons heavier are left out.", "These are the figures of the magnetic order that is given, and can change much with that order."], "caution": "The crystal's structure or ground state is in some doubt; see the notes after the results.", "values": {"plasma_frequency_eV": 3.15, "rms_fermi_velocity_1e5_m_per_s": 2.53, "resistivity_times_mean_free_path_1e-16_ohm_m2": 14.6, "lowest_plasma_frequency_eV": 2.9, "highest_plasma_frequency_eV": 3.27, "resistivity_times_mean_free_path_along_best_axis_1e-16_ohm_m2": 14.2, "resistivity_times_mean_free_path_along_worst_axis_1e-16_ohm_m2": 15.4, "spin_polarisation_of_current_percent": 20}, "structure": {"cell": {"a": 4.735, "c": 23.37}, "sites": [["Mg", "6c", 0, 0, 0.1431], ["Zr", "3a", 0, 0, 0], ["Ni", "3b", 0, 0, 0.5], ["Ni", "6c", 0, 0, 0.334], ["Ni", "18h", 0.1655, 0.8345, 0.2498]], "relaxed_in": "r²SCAN", "starting_structure": "a calculated one from the Alexandria database"}, "ground_state": {"method": "r²SCAN", "program": "dft", "energy_above_hull_meV_per_atom": 10, "magnetic_order": "ferromagnetic"}, "notes_on_the_results": {"notes": ["The plasma frequency is 3.27 eV in the ab plane and 2.90 along c, with a root mean square of 3.15.", "The resistivity times λ is 14.2 × 10⁻¹⁶ Ω m² in the ab plane and 15.4 along c, with a harmonic mean of 14.6.", "The mean plasma frequency is 2.44 eV for the majority spin and 1.99 eV for the minority spin, which add in squares. In these sums the two spins have 0.18 and 0.56 states per eV and atom, with root-mean-square velocities of 3.95 and 1.85 × 10⁵ m/s. With one relaxation time, the current's spin polarisation is 20%, in favour of the majority spin.", "The remaining notes are on the crystal's structure and ground state.", "DFT often gives a metal weak moments that the real one lacks, so this one's may not be real."]}, "run_times": {"this_property": ["r²SCAN single point with band energies, 9 runs (12 atoms, 784 k-points, spin-polarised): from 21 s (bands at 144 k-points) to 51 s (bands at 396 k-points) on 16 vCPUs (AMD EPYC), summing to 5.9 min.", "BoltzTraP2, band interpolation and Boltzmann transport, 4 runs (12 atoms): from 7 s (19 bands, 58 irreducible k-points) to 17 s (19 bands, 1,030 irreducible k-points) on 4 vCPUs (AMD EPYC), summing to 43 s.", "Together these used 97 vCPU-minutes."]}}